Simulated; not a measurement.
{"formula": "GdVO4", "space_group": "I4_1/amd", "property": "magnetocrystalline anisotropy and orbital moments", "method": {"name": "r²SCAN with spin–orbit coupling, in the projected form, by second variation, and then self-consistently", "program": "dft", "known_error": "On insulators of Gd and Eu in our tests, the results that passed our checks missed the measured anisotropy by up to 0.4 meV for each such atom. r²SCAN has no unique form for spins that can tilt. On 60 random magnets with small cells, in the DFT code but with older PAW data and coarser k-meshes, the spin–orbit part in its multicollinear form, which we trust less, differed from the projected form's by a median of 21%, and had the other sign for 6."}, "notes": ["A half-filled f shell has next to no orbital moment, so its own anisotropy is small. In our tests on gadolinium and on compounds of it and of europium, the results that passed our checks missed the measured anisotropy by up to 0.4 meV for each such atom in insulators, in r²SCAN, and by up to 1.8 in metals, in PBEsol.", "The anisotropy is for 0 K, and includes the dipolar energy. We haven't tested the orbital moments against measurements.", "The remaining notes are on the crystal's structure and ground state.", "In a wide-gap oxide of Ti, V, Nb, Ta, Mo or W, the gap in r²SCAN is typically 0 to 15% below the measured edge of absorption, by our tests.", "r²SCAN can choose the wrong magnetic order, or give one to a crystal that really has none."], "structure": {"origin_choice": 2, "cell": {"a": 7.215, "c": 6.34}, "sites": [["Gd", "4a", 0, 0.75, 0.125], ["V", "4b", 0, 0.25, 0.375], ["O", "16h", 0, 0.0677, 0.2032]], "relaxed_in": "r²SCAN", "starting_structure": "a measured one from the Crystallography Open Database"}, "values": {"anisotropy_constant_MJ_per_m3": 0.24, "anisotropy_energy_meV_per_magnetic_atom": 0.13, "easy_axis": "c", "direction_is_clear_of_the_known_error": false, "orbital_moments_μB": {"spins along c": {"Gd": 0.014}, "spins along a": {"Gd": 0.014}}}, "measured": ["The measured direction of the moments is along c (quoted by Cronin et al., arXiv:2609.38892, 2026).", "A measured direction is that of the real order, which may not be the calculated one, and can change with temperature."], "ground_state": {"method": "r²SCAN", "program": "dft", "energy_above_hull_meV_per_atom": 0, "magnetic_order": "antiferromagnetic"}, "notes_on_the_results": {"notes": ["In the calculated order, spins are opposed in all of the Gd–Gd pairs at 3.94 Å. The real crystal's pattern can be another.", "Spin–orbit coupling is added to the collinear state by second variation, and then self-consistently. In r²SCAN the spin moments within atomic spheres are Gd ±6.88 μB. Without spin–orbit coupling, and on a rough k-mesh, the gap is about 3.4 eV. With the coupling, the narrowest in the self-consistent runs is 3.38 eV.", "The easy axis comes out as c. Spins at right angles to it, along a, cost 0.126 meV per magnetic atom more, so K = 0.244 MJ/m³. K is less than semilocal functionals can miss by for half-filled f shells, so which direction is easier isn't settled.", "In meV per magnetic atom, the energy along a less that along c is made of +0.086 from spin–orbit coupling in second variation, −0.004 from making it self-consistent and +0.044 from the dipolar fields between the atoms (without a sample's shape). Half the change in each element's spin–orbit energy is Gd +0.079, V +0.003, O −0.003. That splits what two elements cause together equally between them, and would add up to the first part if second order were exact.", "Orbital moments are means over a site's atoms, projected on orthogonalised (Löwdin) atomic orbitals, in second variation, and positive where parallel to the atom's spin.", "The dipolar part is summed over the spin density of the run without spin–orbit coupling. It leaves out each atom's field on itself, taking an atom to be all the points that lie nearest to it. With touching spheres as the atoms, it would be +0.045 meV per magnetic atom, in place of +0.044.", "In its projected form, r²SCAN sees the spin density only along the direction that is being tested, so a tilt of the spins away from that direction has no exchange field.", "The finest k-mesh has 512 points, with a smearing of 0.05 eV. The directions are compared by their free energies at that smearing. The PAW data and the cutoff, of 594 eV, are the defaults of the DFT code."]}, "run_times": {"this_property": ["r²SCAN single point (12 atoms, 4×4×4 k-mesh, spin-polarised): 9 s on 8 vCPUs (Intel Xeon).", "NumPy and SciPy, dipolar sum over the spin density: 4 s on 8 vCPUs (Intel Xeon).", "r²SCAN single point with force-theorem magnetic anisotropy, continued from the converged state (12 atoms, 4×4×4 k-mesh, 8×8×8 k-mesh for the non-self-consistent bands, spin-polarised): 54 s on 8 vCPUs (Intel Xeon).", "r²SCAN+SOC single point, 2 runs (12 atoms, 8×8×8 k-mesh, non-collinear): 89 s to 2.6 min each on 8 vCPUs (Intel Xeon).", "Together these used 41 vCPU-minutes."]}}